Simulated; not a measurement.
{"formula": "MoO3", "space_group": "Pnma", "property": "point defect", "of": {"defect": "Pm on Mo's site"}, "method": {"name": "HSE06 supercell at one k-point, with the atoms held where r²SCAN+rVV10 left them after a search in PBEsol, and corrected for its size, with the 4f electrons of Pm held in the core, as many as Pm³⁺ has", "program": "VASP 6.6.1, with our DFT code for the band gap and the permittivities, and pydefect 0.10.1 for the correction", "known_error": "This sort of defect wasn't checked systematically, but donors' levels deeper than 0.1 eV were 0.3 eV from measured ones on average, and anion vacancies' 0.5 eV; any level at which the 4f shell of Pm gains or loses an electron is missing, and so is any charge that needs one."}, "notes": ["Charges from +1 to −3 were calculated, in a supercell of 128 atoms whose images lie 10.7 Å apart. There, at one mean-value k-point, away from Γ, VASP relaxed 15 defect structures with PBEsol, and then, with r²SCAN+rVV10, the best at each charge that the defect held. A relaxation stops, often at its first step in the second functional, once it is predicted to gain under 4 meV more in the first or 8 meV in the second, and that gain is counted. One that runs out of steps may have up to 50 meV left. The size correction (after Kumagai and Oba) uses a static permittivity of 7 to 29 by axis.", "Only the nearest neighbours are listed, so longer bonds may be left out.", "In such a compound of Mo, HSE06's gap may be too wide as well as too narrow, and the levels' depths err with it.", "The remaining notes are on the crystal's structure and ground state.", "A real form can lie above another if it is made at high pressure or temperature. DFT can also misrank two forms, as r²SCAN puts rutile above anatase, and hcp Co above bcc.", "The gap in r²SCAN+rVV10 is typically 20 to 30% too narrow, by our tests."], "caution": "Some of these results are doubtful; see the notes after them.", "values": {"host_band_gap_eV": 3.27, "stable_charges": [0, -3], "further_charges_may_be_stable": true, "transition_levels": [{"charges": "0/-3", "above_valence_band_eV": 2.26, "below_conduction_band_eV": 1.01}]}, "structure": {"cell": {"a": 13.766, "b": 3.677, "c": 3.907}, "sites": [["Mo", "4c", 0.105, 0.25, 0.0779], ["O", "4c", 0.0889, 0.25, 0.5205], ["O", "4c", 0.2256, 0.25, 0.0345], ["O", "4c", 0.4338, 0.25, 0.4999]], "relaxed_in": "r²SCAN+rVV10", "starting_structure": "a measured one from the Crystallography Open Database"}, "ground_state": {"method": "r²SCAN+rVV10", "program": "our DFT code", "energy_above_hull_meV_per_atom": 24, "magnetic_order": "none"}, "notes_on_the_results": {"notes": ["VASP then ran HSE06 on five of the defect's structures and on the perfect cell, with the atoms held. Those are the states that were stable in r²SCAN or might become so, and the hybrid hasn't tested any other charge. The valence-band top is the perfect cell's highest level, moved by r²SCAN's step from its k-point to the true top, and the gap of 3.3 eV is HSE06's by our DFT code.", "As the Fermi level rises through the gap, the defect's charge goes from 0 to −3. (0/−3) lies 2.26 eV above the valence-band top and 1.01 eV below the conduction-band bottom. It takes more than one electron at once (negative U), and there the charge −1 lies 0.09 eV higher and −2 lies 0.59 eV higher. No positive state was found to be stable in the gap.", "Counting from the valence-band top, the study from r²SCAN+rVV10's energies, in the same gap, has (0/−1) at 1.97 eV; (−1/−3) at 2.04 eV.", "At a charge of −3, it has 7 O at 2.28 to 2.70 Å, where Mo had 5 O at 1.67 to 2.19 Å, and lies 0.8 Å off the site, and one O atom has moved 1.6 Å away from the defect's site. At a charge of 0, with one unpaired electron and 90% of the atoms' spin on two O, it has 7 O at 2.20 to 2.63 Å, where Mo had 5 O at 1.67 to 2.19 Å, and lies 0.8 Å off the site, and one O atom has moved 1.6 Å off its site.", "At a charge of −1, HSE06 leaves a force of 2.0 eV/Å, net of any in the perfect cell, on an atom of a localised state that misses being stable by 0.09 eV, so that state might gain up to some tenths of an eV by relaxing.", "The 4f electrons of Pm are held in the core, so any band edge, level or trapping that they would bring is left out. At a charge of +1, r²SCAN+rVV10's own state would be stable. It is left out, since this method can't put a further hole's energy on the same footing as the trapped first one's, so the defect may well turn positive.", "The remaining notes are on the crystal's structure and ground state.", "The crystal lies 24 meV per atom above another structure of this formula, in space group P2_1/c."]}, "run_times": {"this_property": ["Our DFT code, r²SCAN single point, 2 runs (16 atoms): 5 s (50 k-points) and 10 s (196 k-points) on 4 vCPUs (AMD EPYC).", "Our DFT code, r²SCAN single point with band energies (16 atoms, 50 k-points, bands at 67 k-points): 10 s on 16 vCPUs (Intel Xeon).", "Our DFT code, r²SCAN single point with band energies, 2 runs (16 atoms): 6 s (50 k-points, bands at 8 k-points) and 10 s (120 k-points, bands at 4 k-points) on 4 vCPUs (AMD EPYC).", "Our DFT code, HSE06 single point with band energies (16 atoms, 50 k-points, bands at 2 k-points): 33 s on 16 vCPUs (AMD EPYC).", "Our DFT code, r²SCAN DFPT Γ-point phonons, permittivity and Born charges with their ground state (16 atoms, 50 k-points, 144-point k-mesh for the field's response in a reduced basis): 3.8 min on 16 vCPUs (AMD EPYC).", "pydefect, finite-size charge corrections, 30 runs: 2 to 20 s each on 4 vCPUs, summing to 2.6 min.", "Its runs, timed or not, include those on the perfect crystal, and the semilocal search for the defect's structures."]}}